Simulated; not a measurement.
{"formula": "InGaP2", "space_group": "R3m", "property": "second-order optical susceptibility", "method": {"name": "r²SCAN perturbation theory to third order, for the electrons at low frequency with the ions held", "program": "The DFT code, with our own scripts for the figures over directions", "known_error": "In our tests on CdTe, ZnGeP₂, GaAs and ZnO, whose gaps in r²SCAN are under 1.5 eV, the largest entries were 1.2, 1.2, 1.35 and 3.2 times those measured with infrared light (ZnO's by Zu et al., arXiv:2304.14532), and a smaller entry was far rougher."}, "notes": ["The response has local fields but no excitons, and keeps r²SCAN's own gap, which is about 1.1 eV on its k-mesh, though a mesh can miss the band edges.", "d is half of χ⁽²⁾, in Voigt's notation with x along a and z along c. Symmetry, and Kleinman's at low frequency, gives the entries that aren't listed, and all change sign in the inverted crystal.", "A powder's d is Kurtz and Perry's root mean square over orientations, which ignores phase matching. The largest d is a size, without its sign."], "caution": "The crystal's structure or ground state is in some doubt; see the notes after the results.", "values": {"powder_d_pm_per_V": 51.4, "largest_d_with_pump_and_harmonic_polarised_alike_pm_per_V": 98.5, "light_polarised_for_that_d": "along c", "d_pm_per_V": {"d33": 98.5, "d22": -42.4, "d31": -26.7}, "refractive_indices_for_light_polarised": {"across c": 3.113, "along c": 3.122}, "miller_ratio_pm_per_V": 0.078}, "structure": {"cell": {"a": 4.014, "c": 19.761}, "sites": [["In", "3a", 0, 0, 0], ["Ga", "3a", 0, 0, 0.4997], ["P", "3a", 0, 0, 0.1293], ["P", "3a", 0, 0, 0.6187]], "relaxed_in": "r²SCAN", "starting_structure": "a calculated one from the Materials Project"}, "ground_state": {"method": "r²SCAN", "program": "dft", "energy_above_hull_meV_per_atom": 42, "magnetic_order": "none"}, "notes_on_the_results": {"notes": ["Miller's ratio is the powder's d over the cube of the mean linear susceptibility. The run bounds its own numerical error at 0.04 pm/V in an entry of d.", "The remaining notes are on the crystal's structure and ground state.", "Another structure of this formula, one from Alexandria in space group I-42d, lies 30 meV per atom below the crystal.", "At its size, the gap in r²SCAN is typically 20 to 40% too narrow, by our tests, and can be under half the real one."]}, "run_times": {"this_property": ["r²SCAN DFPT Raman tensors and χ⁽²⁾ with their ground state (4 atoms, 6×6×6 k-mesh, 13×13×13 k-mesh for the density and further k-points of its own for the field's response): 2.6 min on 16 vCPUs (AMD EPYC)."]}}